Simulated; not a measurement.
{"formula": "Ta3TeI7", "space_group": "P6_3mc", "property": "orbital make-up of the electronic states", "method": {"name": "r²SCAN+rVV10, with Löwdin's projections of the states", "program": "our DFT code", "known_error": "In our tests on 61 crystals, our DFT code and VASP agreed within 0.05 eV on a centre and 1 point on a share nine times in ten, but another choice of orbitals often changes a share by 10 to 60% of itself, and typically moves a centre by 0.1 eV, or by 0.3 for an early metal's d and 0.7 for a metal's p."}, "notes": ["Our DFT code projects the states on free atoms' orbitals, made orthogonal by Löwdin's method, and our own script averages over energy, so counts and shares are approximate.", "A shell's centre is the mean energy of the middle 80% of its filled states, over all its element's atoms, and its marks are the means around their 10% and 90% points. Its count includes its share of the bonds, so a formally empty shell has one too.", "Energies are from the valence-band top, and states are counted down to −17 eV. A shell may have gaps between its marks, so its centre is a mean and needn't be a level. Weight in a distant band can pull a mark far out, and the centre too.", "The shares of the highest filled and the lowest empty state are means over any states that are degenerate with them. Those within 0.3 eV can differ, since a flatter band nearby can outweigh that state.", "The rest of the states lies in shells that aren't named, such as most elements' outer s, or in no orbital, as between the atoms. Most metals' empty p shells aren't projected on, so their neighbours' counts and shares take in part of that weight.", "These states are calculated without spin–orbit coupling, which would split I 5p, Ta 5d and Te 5p."], "caution": "The crystal's structure or ground state is in some doubt; see the notes after the results.", "structure": {"cell": {"a": 7.62, "c": 14.027}, "sites": [["Ta", "6c", 0.1303, 0.8697, 0], ["Te", "2a", 0, 0, 0.1492], ["I", "2b", "1/3", "2/3", 0.8954], ["I", "6c", 0.1692, 0.8308, 0.3686], ["I", "6c", 0.4984, 0.5016, 0.6092]], "relaxed_in": "r²SCAN+rVV10", "starting_structure": "a calculated one from the Materials Project"}, "values": {"filled_shells": {"Ta 5d": {"electrons_per_atom": 4.0, "centre_eV": -2.18, "lower_mark_eV": null, "upper_mark_eV": -0.1}, "Te 5s": {"electrons_per_atom": 1.8, "centre_eV": -10.97, "lower_mark_eV": -11.1, "upper_mark_eV": -6.7}, "Te 5p": {"electrons_per_atom": 4.1, "centre_eV": -2.62, "lower_mark_eV": -4.9, "upper_mark_eV": -0.9}, "I 5p": {"electrons_per_atom": 5.1, "centre_eV": -3.18, "lower_mark_eV": -5.1, "upper_mark_eV": -1.3}}, "shares_within_0.3_eV_of_the_valence_band_top_percent": {"Ta 5d": 79, "I 5p": 12, "Te 5p": 5, "the rest": 3}, "shares_within_0.3_eV_of_the_conduction_band_bottom_percent": {"Ta 5d": 70, "I 5p": 25, "Te 5p": 1, "Te 5s": 1, "the rest": 4}, "shares_of_the_highest_filled_state_percent": {"Ta 5d": 75, "I 5p": 15, "Te 5p": 6, "the rest": 4}, "shares_of_the_lowest_empty_state_percent": {"Ta 5d": 73, "I 5p": 20, "Te 5p": 1, "the rest": 6}}, "ground_state": {"method": "r²SCAN+rVV10", "program": "our DFT code", "energy_above_hull_meV_per_atom": 0, "magnetic_order": "none"}, "notes_on_the_results": {"notes": ["Part of Ta 5d lies far down, among the s bands, which pull its lower mark down to −6.7 eV, so that isn't given as a value.", "The remaining notes are on the crystal's structure and ground state.", "At its size, the gap in r²SCAN+rVV10 is typically 20 to 40% too narrow, by our tests, and can be under half the real one."]}, "run_times": {"this_property": ["Our DFT code, r²SCAN+rVV10 single point with density of states (22 atoms, 75 k-points, 324-point k-mesh for the density of states): 88 s on 16 vCPUs (AMD EPYC)."]}}